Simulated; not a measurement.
{"formula": "AuCm3O6", "space_group": "P-1", "property": "band gap", "method": {"name": "HSE06, without phonons or spin–orbit coupling, but for the values that name the coupling", "program": "dft", "known_error": "We have no test on such magnets, and in our tests on four magnetic dioxides of actinides HSE06 missed the measured gap by 0.3 eV on average."}, "notes": ["Whether the gap is direct is judged in the zone of the magnetic cell, which is twice as large as the crystal's primitive cell and folds its bands.", "That is with the moments along c, and is only an estimate, since a magnet's band edges may be other states in the two methods.", "The remaining notes are on the crystal's structure and ground state.", "Nearly all the compounds of Cm from which the hull is built are copies of like elements' compounds, so a missing competing phase is likelier than usual.", "r²SCAN can choose the wrong magnetic order, or give one to a crystal that really has none."], "values": {"band_gap_eV": 2.6, "gap_type": "indirect", "least_direct_gap_eV": 2.86, "band_gap_with_spin_orbit_eV": 2.32}, "structure": {"cell": {"a": 3.771, "b": 5.657, "c": 7.106, "alpha": 90.96, "beta": 102.9, "gamma": 90.96}, "sites": [["Au", "1a", 0, 0, 0], ["Cm", "1b", 0, 0, 0.5], ["Cm", "2i", 0.3918, 0.4733, 0.233], ["O", "2i", 0.1263, 0.7894, 0.7962], ["O", "2i", 0.1491, 0.2954, 0.8774], ["O", "2i", 0.4854, 0.7435, 0.4814]], "relaxed_in": "r²SCAN", "starting_structure": "a guess, made by putting other elements into another crystal's structure, with its cell estimated from like compounds, by learned potentials and a fit to DFT's volumes"}, "ground_state": {"method": "r²SCAN", "program": "dft", "energy_above_hull_meV_per_atom": 0, "band_gap_eV": 1.22, "band_gap_with_spin_orbit_eV": 0.94, "magnetic_order": "antiferromagnetic"}, "notes_on_the_results": {"notes": ["The gap with spin–orbit coupling is HSE06's, less the 0.28 eV that the coupling takes from the gap in r²SCAN on this structure."]}, "run_times": {"this_property": ["HSE06 single point with band energies (20 atoms, 24 k-points, bands at 4 k-points, spin-polarised): 7.2 min on 16 vCPUs (Intel Xeon)."]}}